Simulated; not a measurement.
{"formula": "ScGa2Ge", "space_group": "P4/mmm", "property": "optical response and colour of a metal", "method": {"name": "r²SCAN", "program": "dft", "known_error": "In our tests on 21 metals, its reflectance near 633 nm missed the measured one by 4 percentage points in the median, but by 19 to 28 in copper, TiN and AuAl₂, and in an earlier test by 38 in VN."}, "notes": ["The spectrum is that of independent particles, without local fields or spin–orbit coupling. The free electrons' damping isn't calculated, but taken as 0.1 eV. The transitions between bands are smeared by 0.1 eV, and their lifetimes, which would smooth peaks and dips, are left out.", "A reflectance is a flat surface's at normal incidence, and the colour is that of its mirror reflection in daylight. They and ε are means over polarisations. The film is free-standing and has that mean ε, and the sunlight is AM1.5G. The sphere is far smaller than the wavelength, and a value for a range is a mean over photon energy.", "The lowest plasmon is taken as the first energy at which ε₁ rises through zero with an ε₂ under 2, or under 5 if that zero is sharp. The strongest peak of energy loss can lie far higher. Over 8 eV ε₁ often grazes zero, so the plasmon can be many eV wide, and another zero could have counted. Its energy hasn't been tested against measurement."], "structure": {"cell": {"a": 4.002, "c": 4.333}, "sites": [["Sc", "1a", 0, 0, 0], ["Ga", "2e", 0, 0.5, 0.5], ["Ge", "1c", 0.5, 0.5, 0]], "relaxed_in": "r²SCAN", "starting_structure": "a calculated one from the Alexandria database"}, "values": {"unscreened_plasma_energy_of_free_electrons_eV": 7.19, "least_unscreened_plasma_energy_over_polarisations_eV": 7.12, "polarisation_of_plasmon_and_onset": "none, as they are those of the mean ε", "lowest_plasmon_eV": 15.14, "interband_onset_eV": null, "reflectance_percent": {"450 nm": 70, "550 nm": 69, "633 nm": 67, "650 nm": 68}, "permittivity_at_633_nm": {"ε1": -12, "ε2": 27}, "interband_ε2": {"0.5 eV": 84, "0.75 eV": 81, "1 eV": 56, "1.25 eV": 35, "1.5 eV": 28, "2 eV": 27, "3 eV": 14, "5 eV": 8.6}, "plasmonic_quality_−ε1/ε2_at_633_nm": 0.43, "colour_CIELAB": {"L*": 86, "a*": -2, "b*": -1, "C*": 2}, "sunlight_absorbed_by_an_opaque_piece_percent": 26, "daylight_through_a_10_nm_film_percent": 14, "width_of_hyperbolic_range_eV": 0.0, "absorption_of_a_small_sphere_in_water_um2_per_um3": {"400 to 700 nm": 10, "700 to 1350 nm": 3.0}, "mean_interband_ε2_from_800_to_2500_nm": 56}, "ground_state": {"method": "r²SCAN", "program": "dft", "energy_above_hull_meV_per_atom": 61, "magnetic_order": "none"}, "notes_on_the_results": {"notes": ["The free electrons' plasma energy is 7.19 eV (7.1 across c and 7.3 along c). With the transitions between bands, the lowest plasmon lies at 15.14 eV, where the mean ε₁ rises through zero and ε₂, with the free electrons' part, is 0.14.", "The mean ε₂ of the transitions between bands is already over 1 at 0.3 eV, the lowest energy that is looked at, so no onset is given. A clear window, in which it stays under 1 just above the plasmon, is looked for only where the plasmon lies under 5 eV.", "At 633 nm, by axis, ε is −6.7 + 28i across c and −21 + 25i along c. Depending on the polarisation, it reflects 63% across c and 75% along c, a contrast of 12 points.", "The absorption of a small sphere of it in water has no strong, clear peak between 0.5 and 5 eV, but rises to 52 μm² per μm³ by 5 eV. The sphere's plasmon needs ε₁ near −3.5 and a small ε₂."]}, "run_times": {"this_property": ["r²SCAN single point with independent-particle optics (4 atoms, 810 k-points, 405-point k-mesh for the optics, 53 bands, k·p interpolation between the k-points): 27 s on 4 vCPUs (AMD EPYC)."]}}